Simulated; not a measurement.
{"formula": "NbNi4Zn5", "space_group": "P4/mmm", "property": "electric field gradients and quadrupole couplings", "method": {"name": "r²SCAN", "program": "our DFT code", "known_error": "In our tests on 74 crystals, 83 quadrupole couplings of various elements lay typically 10% from the measured ones, and within 25% four times in five, though small ones can be far off."}, "notes": ["The gradients are for atoms at rest. Vzz is the tensor's principal value of largest size. A coupling is the size of eQVzz/h, for the isotope's tabulated quadrupole moment Q (Stone, IAEA, INDC(NDS)-0833, 2021). A site's number counts its element's sites in the structure's order."], "caution": "Some of these results are doubtful; see the notes after them.", "structure": {"cell": {"a": 2.827, "c": 15.545}, "sites": [["Nb", "1a", 0, 0, 0], ["Ni", "2g", 0, 0, 0.2205], ["Ni", "2g", 0, 0, 0.4065], ["Zn", "1d", 0.5, 0.5, 0.5], ["Zn", "2h", 0.5, 0.5, 0.1264], ["Zn", "2h", 0.5, 0.5, 0.3129]], "relaxed_in": "r²SCAN", "starting_structure": "a calculated one from the Alexandria database"}, "values": {"sites": {"Nb": {"Vzz_1e21_V_per_m2": 6.77, "asymmetry": 0.0, "Vzz_axis": "along c", "isotope": "93Nb", "quadrupole_coupling_size_MHz": 52.4, "highest_NQR_line_MHz": 8.73}, "Ni1": {"Vzz_1e21_V_per_m2": 0.67, "asymmetry": 0.0, "isotope": "61Ni", "quadrupole_coupling_size_MHz": 2.61, "highest_NQR_line_MHz": 1.3}, "Ni2": {"Vzz_1e21_V_per_m2": -0.51, "asymmetry": 0.0, "isotope": "61Ni", "quadrupole_coupling_size_MHz": 2.02, "highest_NQR_line_MHz": 1.01}, "Zn1": {"Vzz_1e21_V_per_m2": -0.03}, "Zn2": {"Vzz_1e21_V_per_m2": -2.26, "asymmetry": 0.0, "isotope": "67Zn", "quadrupole_coupling_size_MHz": 6.66, "highest_NQR_line_MHz": 2.0}, "Zn3": {"Vzz_1e21_V_per_m2": -0.22, "asymmetry": 0.0, "isotope": "67Zn", "quadrupole_coupling_size_MHz": 0.638, "highest_NQR_line_MHz": 0.192}}}, "ground_state": {"method": "r²SCAN", "program": "our DFT code", "energy_above_hull_meV_per_atom": 42, "magnetic_order": "none", "kind_of_order_is_decided_in_this_method": false}, "notes_on_the_results": {"notes": ["By Löwdin's projections, Nb's d orbitals hold 4.79 electrons, and dxy + dx²−y² − (dxz + dyz)/2 − dz² is +0.15, with z along the axis of Vzz. These counts move charge from anions to cations, so they compare only between sites with like neighbours, and to about 0.03 electron. A positive imbalance makes Vzz more positive, but uneven p orbitals, which aren't counted, often outweigh it.", "The gradient at Ni1 and Ni2 is less sure than the known error says. In our repeats of gradients over 0.3 × 10²¹ V/m² that passed our other checks, our DFT code's and VASP's sizes differed by over a quarter at 17 of 48 sites of Ni and 12 of 44 of Ir, against 4% of all others.", "At Ni1, Ni2, Zn1, Zn2 and Zn3, a coarser mesh of k-points may change the gradient by up to a quarter, or by 0.04 × 10²¹ V/m² where it is small.", "At Zn1 the asymmetry comes out as 0.00, and 67Zn's coupling and highest NQR line as 0.092 and 0.027 MHz. Only Vzz is given as a value, and it shows only that the gradient is near zero, since in a metal so small a one may be mostly the k-mesh's noise."]}, "run_times": {"this_property": ["Our DFT code, r²SCAN single point with electric field gradients (10 atoms, 3,174 k-points): 23 s on 16 vCPUs (AMD EPYC).", "Our DFT code, r²SCAN single point with electric field gradients (10 atoms, 1,452 k-points): 52 s on 4 vCPUs (AMD EPYC).", "Our DFT code, r²SCAN single point (10 atoms, 676 k-points): 39 s on 4 vCPUs (AMD EPYC).", "Together these used 12 vCPU-minutes."]}}